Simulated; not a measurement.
{"formula": "BaCuHgF6", "space_group": "C2", "property": "refractive index and optical absorption", "method": {"name": "r²SCAN by independent particles, moved to HSE06's gap, without excitons, local fields, phonons or spin–orbit coupling", "program": "dft", "known_error": "We have no test on magnets, and in our tests on 54 other crystals with direct gaps over 1.2 eV, it missed the refractive index measured below the gap by 3% on average."}, "notes": ["The onsets share the error of HSE06's gap. In our tests on 44 magnetic insulators of 3d metals, HSE06 missed the measured gap, mostly an edge of absorption, by 0.7 eV on average, and was usually too wide.", "Coordinates of k are in the reciprocal axes of the conventional cell.", "The remaining notes are on the crystal's structure and ground state.", "r²SCAN can choose the wrong magnetic order, or give one to a crystal that really has none."], "caution": "Some of these results are doubtful; see the notes after them.", "structure": {"cell": {"a": 5.995, "b": 8.593, "c": 5.947, "beta": 98.36}, "sites": [["Ba", "2a", 0, 0, 0], ["Cu", "2b", 0, 0.2891, 0.5], ["Hg", "2b", 0, 0.6771, 0.5], ["F", "4c", 0.17, 0.4429, 0.6707], ["F", "4c", 0.1704, 0.1365, 0.6768], ["F", "4c", 0.2174, 0.7617, 0.7982]], "relaxed_in": "r²SCAN", "starting_structure": "a calculated one from the Alexandria database"}, "values": {"refractive_index_at_long_wavelengths": 1.53, "electronic_permittivity": 2.35, "refractive_index_at_589_nm": 1.54, "refractive_index_at_589_nm_by_polarisation": {"at 41° from a": 1.52, "along b": 1.53, "at 49° from c": 1.58}, "birefringence_at_long_wavelengths": 0.062, "birefringence_at_589_nm": 0.066, "abbe_number": 62, "onset_of_direct_absorption_at_1_per_μm_eV": 5.77, "onset_above_band_gap_eV": 1.0, "onset_of_direct_absorption_at_10_per_μm_eV": 6.69, "direct_absorption_at_589_nm_per_μm": 0, "efficiency_of_an_ideal_solar_cell_0.5_μm_thick_by_direct_absorption_percent": 0.0}, "ground_state": {"method": "r²SCAN", "program": "dft", "energy_above_hull_meV_per_atom": 59, "magnetic_order": "ferromagnetic", "kind_of_order_is_decided_in_this_method": false}, "notes_on_the_results": {"notes": ["Every transition is moved up by 2.40 eV, which makes the least direct gap 4.80 eV, as in HSE06. The band gap in HSE06 is 4.77 eV, and without phonons nothing is absorbed between the two.", "The transition across r²SCAN's least direct gap, at a point near k = (0, 0.44, 0.5), is forbidden or nearly so: its Kane energy 2|p|²/m is under 0.01 eV. No transition at that point up to 3.0 eV higher has a mean Kane energy of 1 eV.", "Direct absorption that is under 1 per μm, but can still matter in a thick piece, begins at the least direct gap of 4.80 eV.", "Some polarisation reaches 1 per μm at 4.83 eV, but from 4.88 to 5.62 eV none does, and only at 6.11 eV do they all. The first polarisation lies at 4° from a and the last at 28° from c, 75° apart. In between, the strongest absorption falls back to 0.00 per μm, at 5.10 eV.", "Up to 12 eV, the mean ε₂, smoothed by 0.1 eV, has peaks of 1.4 at 7.6 eV, 1.8 at 8.4 eV, 0.98 at 10.0 eV and 1.6 at 11.5 eV.", "The shift exceeds the gap that it corrects, so the strength of the absorption near the edge is uncertain. Where that absorption is strong, the index is uncertain too, even at long wavelengths. In a magnet one shift for all transitions is crude, and those within an ion's own shell, which colour many such crystals, are missing. If p, d or f levels of Hg form a band edge, spin–orbit coupling mixes them, which can brighten a weak or forbidden transition, though not one that parity forbids, and can shrink the spread between polarisations.", "A weaker band lies below the main absorption, and the onset at 1 per μm may be either's.", "The remaining notes are on the crystal's structure and ground state.", "The magnetic order is undecided, since the lowest states are too close to rank with confidence.", "The gap depends on the order: in r²SCAN and on the same k-points, another state, with opposed spins and no net moment, has a gap that is 0.05 eV wider.", "Without a U, the gap in r²SCAN of a compound with moments on an open d shell can be several times too narrow."]}, "run_times": {"this_property": ["HSE06 single point with band energies (9 atoms, 63 k-points, bands at 6 k-points, spin-polarised): 72 s on 16 vCPUs (Intel Xeon).", "r²SCAN single point with independent-particle optics (9 atoms, 294 k-points, 83 bands, k·p interpolation between the k-points, spin-polarised): 72 s on 16 vCPUs (Intel Xeon).", "r²SCAN single point with independent-particle optics (9 atoms, 294 k-points, 1 k-point for the optics, 20 empty bands, spin-polarised): 39 s on 16 vCPUs (Intel Xeon).", "Together these used 49 vCPU-minutes."]}}